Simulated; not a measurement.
{"series": "Ions by the loss of H from MH2(NiPr2), in the gas", "what_changes": "the central atom, M", "about": "These values are gathered from the members' own records, and the series may have further members that aren't given here. A pair of members is compared in the methods that have both. The methods disagree on it if two put it in opposite orders, each by more than any stated margin, and it's otherwise too close to tell if one is within that margin. Signs are counted likewise. A percentage is null where the mean size is within the margin. Agreement between methods doesn't show that they're right.", "quantities": [{"quantity": "the threshold at 0 K of dissociative attachment, with the electron on what is lost, in eV", "methods_and_checks": ["A threshold is the least energy that an electron has to bring for the parts at rest, with no barrier or resonance calculated, and a negative one means that the step gives out energy. Single points in PySCF, in a triple-zeta basis with diffuse functions (quadruple zeta for CCSD(T)), on ωB97X-D3(BJ) structures, with a shared spin–orbit shift and, unless the value is vertical, zero-point energy. A member may never have been made. Each ion has the lowest form that any start reached. Other isomers weren't searched for, and may lie lower. Thresholds of attachment aren't checked against measurements."], "members": [{"member": "e⁻ + BH2(NiPr2) → BH(NiPr2) + H⁻", "ωB97M-V": 3.79, "PBE0-D3(BJ)": 3.73, "r²SCAN-D4": 3.59, "B2GP-PLYP-D3(BJ)": 3.92, "CCSD(T)": 3.78}, {"member": "e⁻ + AlH2(NiPr2) → AlH(NiPr2) + H⁻", "ωB97M-V": 2.97, "PBE0-D3(BJ)": 2.83, "r²SCAN-D4": 2.76, "B2GP-PLYP-D3(BJ)": 3.05, "CCSD(T)": 2.92}, {"member": "e⁻ + GaH2(NiPr2) → GaH(NiPr2) + H⁻", "ωB97M-V": 2.71, "PBE0-D3(BJ)": 2.73, "r²SCAN-D4": 2.66, "B2GP-PLYP-D3(BJ)": 2.88}, {"member": "e⁻ + InH2(NiPr2) → InH(NiPr2) + H⁻", "ωB97M-V": 2.31, "PBE0-D3(BJ)": 2.31, "r²SCAN-D4": 2.21, "B2GP-PLYP-D3(BJ)": 2.42}, {"member": "e⁻ + SiH2(NiPr2) → SiH(NiPr2) + H⁻", "ωB97M-V": 1.27, "PBE0-D3(BJ)": 1.62, "r²SCAN-D4": 1.66, "B2GP-PLYP-D3(BJ)": 1.6, "CCSD(T)": 1.37}, {"member": "e⁻ + PH2(NiPr2) → PH(NiPr2) + H⁻", "ωB97M-V": 2.32, "PBE0-D3(BJ)": 2.36, "r²SCAN-D4": 2.24, "B2GP-PLYP-D3(BJ)": 2.47, "CCSD(T)": 2.35}, {"member": "e⁻ + AsH2(NiPr2) → AsH(NiPr2) + H⁻", "ωB97M-V": 1.99, "PBE0-D3(BJ)": 2.06, "r²SCAN-D4": 1.95, "B2GP-PLYP-D3(BJ)": 2.15, "CCSD(T)": 2.04}, {"member": "e⁻ + SbH2(NiPr2) → SbH(NiPr2) + H⁻", "ωB97M-V": 1.83, "PBE0-D3(BJ)": 1.9, "r²SCAN-D4": 1.8, "B2GP-PLYP-D3(BJ)": 1.99, "CCSD(T)": 1.87}], "agreement": {"margin": 0.05, "all methods": {"on_each_member's_sign": {"agree": 8, "disagree": 0}, "on_each_pair's_order": {"agree": 27, "disagree": 0, "too_close_to_tell": 1}}, "PBE0-D3(BJ) against ωB97M-V": {"on_each_member's_sign": {"agree": 8, "disagree": 0}, "on_each_pair's_order": {"agree": 27, "disagree": 0, "too_close_to_tell": 1}, "mean_difference": 0.0437, "mean_absolute_difference_as_percent_of_the_mean_size": 3.9, "mean_absolute_difference_in_changes_between_members_as_percent_of_their_mean_size": 16.9}, "r²SCAN-D4 against ωB97M-V": {"on_each_member's_sign": {"agree": 8, "disagree": 0}, "on_each_pair's_order": {"agree": 27, "disagree": 0, "too_close_to_tell": 1}, "mean_difference": -0.04, "mean_absolute_difference_as_percent_of_the_mean_size": 5.7, "mean_absolute_difference_in_changes_between_members_as_percent_of_their_mean_size": 20.6}, "B2GP-PLYP-D3(BJ) against ωB97M-V": {"on_each_member's_sign": {"agree": 8, "disagree": 0}, "on_each_pair's_order": {"agree": 27, "disagree": 0, "too_close_to_tell": 1}, "mean_difference": 0.161, "mean_absolute_difference_as_percent_of_the_mean_size": 6.7, "mean_absolute_difference_in_changes_between_members_as_percent_of_their_mean_size": 8.4}, "CCSD(T) against ωB97M-V": {"on_each_member's_sign": {"agree": 6, "disagree": 0}, "on_each_pair's_order": {"agree": 15, "disagree": 0}, "mean_difference": 0.0267, "mean_absolute_difference_as_percent_of_the_mean_size": 2.0, "mean_absolute_difference_in_changes_between_members_as_percent_of_their_mean_size": 5.7}}}, {"quantity": "the threshold at 0 K of dissociative ionisation, in eV", "methods_and_checks": ["A threshold is the least energy that an electron has to bring for the parts at rest, with no barrier or resonance calculated, and a negative one means that the step gives out energy. Single points in PySCF, in a triple-zeta basis with diffuse functions (quadruple zeta for CCSD(T)), on ωB97X-D3(BJ) structures, with a shared spin–orbit shift and, unless the value is vertical, zero-point energy. A member may never have been made. Each ion has the lowest form that any start reached. Other isomers weren't searched for, and may lie lower. The check that follows covers only the members that are marked as within it. On 16 measured thresholds of dissociative ionisation (of halomethanes, three hydrides and three carbonyls), ωB97M-V is off by a mean of 0.25 eV (2.1%), which passes the limit of 3% that was set beforehand, as do its trends."], "members": [{"member": "e⁻ + BH2(NiPr2) → BH(NiPr2)⁺ + H + 2 e⁻", "ωB97M-V": 10.24, "PBE0-D3(BJ)": 10.19, "r²SCAN-D4": 10.2, "B2GP-PLYP-D3(BJ)": 10.19, "CCSD(T)": 10.34}, {"member": "e⁻ + AlH2(NiPr2) → AlH(NiPr2)⁺ + H + 2 e⁻", "ωB97M-V": 9.41, "PBE0-D3(BJ)": 9.29, "r²SCAN-D4": 9.37, "B2GP-PLYP-D3(BJ)": 9.4, "CCSD(T)": 9.53}, {"member": "e⁻ + GaH2(NiPr2) → GaH(NiPr2)⁺ + H + 2 e⁻", "ωB97M-V": 9.31, "PBE0-D3(BJ)": 9.17, "r²SCAN-D4": 9.25, "B2GP-PLYP-D3(BJ)": 9.23}, {"member": "e⁻ + InH2(NiPr2) → InH(NiPr2)⁺ + H + 2 e⁻", "ωB97M-V": 8.89, "PBE0-D3(BJ)": 8.71, "r²SCAN-D4": 8.76, "B2GP-PLYP-D3(BJ)": 8.74}, {"member": "e⁻ + SiH2(NiPr2) → SiH(NiPr2)⁺ + H + 2 e⁻", "ωB97M-V": 9.77, "PBE0-D3(BJ)": 9.73, "r²SCAN-D4": 9.76, "B2GP-PLYP-D3(BJ)": 9.7, "CCSD(T)": 9.84}, {"member": "e⁻ + PH2(NiPr2) → PH(NiPr2)⁺ + H + 2 e⁻", "ωB97M-V": 9.39, "PBE0-D3(BJ)": 9.39, "r²SCAN-D4": 9.36, "B2GP-PLYP-D3(BJ)": 9.26, "CCSD(T)": 9.36}, {"member": "e⁻ + AsH2(NiPr2) → AsH(NiPr2)⁺ + H + 2 e⁻", "ωB97M-V": 9.21, "PBE0-D3(BJ)": 9.13, "r²SCAN-D4": 9.11, "B2GP-PLYP-D3(BJ)": 9.01, "CCSD(T)": 9.14}, {"member": "e⁻ + SbH2(NiPr2) → SbH(NiPr2)⁺ + H + 2 e⁻", "ωB97M-V": 9.11, "PBE0-D3(BJ)": 8.96, "r²SCAN-D4": 8.95, "B2GP-PLYP-D3(BJ)": 8.83, "CCSD(T)": 8.98}], "agreement": {"margin": 0.05, "all methods": {"on_each_member's_sign": {"agree": 8, "disagree": 0}, "on_each_pair's_order": {"agree": 25, "disagree": 1, "too_close_to_tell": 2}}, "PBE0-D3(BJ) against ωB97M-V": {"on_each_member's_sign": {"agree": 8, "disagree": 0}, "on_each_pair's_order": {"agree": 26, "disagree": 0, "too_close_to_tell": 2}, "mean_difference": -0.095, "mean_absolute_difference_as_percent_of_the_mean_size": 1.0, "mean_absolute_difference_in_changes_between_members_as_percent_of_their_mean_size": 15.8}, "r²SCAN-D4 against ωB97M-V": {"on_each_member's_sign": {"agree": 8, "disagree": 0}, "on_each_pair's_order": {"agree": 27, "disagree": 0, "too_close_to_tell": 1}, "mean_difference": -0.0713, "mean_absolute_difference_as_percent_of_the_mean_size": 0.8, "mean_absolute_difference_in_changes_between_members_as_percent_of_their_mean_size": 13.0}, "B2GP-PLYP-D3(BJ) against ωB97M-V": {"on_each_member's_sign": {"agree": 8, "disagree": 0}, "on_each_pair's_order": {"agree": 26, "disagree": 0, "too_close_to_tell": 2}, "mean_difference": -0.121, "mean_absolute_difference_as_percent_of_the_mean_size": 1.3, "mean_absolute_difference_in_changes_between_members_as_percent_of_their_mean_size": 21.8}, "CCSD(T) against ωB97M-V": {"on_each_member's_sign": {"agree": 6, "disagree": 0}, "on_each_pair's_order": {"agree": 14, "disagree": 0, "too_close_to_tell": 1}, "mean_difference": 0.01, "mean_absolute_difference_as_percent_of_the_mean_size": 0.9, "mean_absolute_difference_in_changes_between_members_as_percent_of_their_mean_size": 25.3}}}, {"quantity": "the threshold at 0 K of dissociative attachment, with the electron on what remains, in eV", "methods_and_checks": ["A threshold is the least energy that an electron has to bring for the parts at rest, with no barrier or resonance calculated, and a negative one means that the step gives out energy. Single points in PySCF, in a triple-zeta basis with diffuse functions (quadruple zeta for CCSD(T)), on ωB97X-D3(BJ) structures, with a shared spin–orbit shift and, unless the value is vertical, zero-point energy. A member may never have been made. Each ion has the lowest form that any start reached. Other isomers weren't searched for, and may lie lower. Thresholds of attachment aren't checked against measurements."], "members": [{"member": "e⁻ + BH2(NiPr2) → BH(NiPr2)⁻ + H", "ωB97M-V": 4.52, "PBE0-D3(BJ)": 4.45, "r²SCAN-D4": 4.42, "B2GP-PLYP-D3(BJ)": 4.56, "CCSD(T)": 4.45}, {"member": "e⁻ + AlH2(NiPr2) → AlH(NiPr2)⁻ + H", "ωB97M-V": 2.52, "PBE0-D3(BJ)": 2.38, "r²SCAN-D4": 2.46, "B2GP-PLYP-D3(BJ)": 2.55, "CCSD(T)": 2.46}, {"member": "e⁻ + GaH2(NiPr2) → GaH(NiPr2)⁻ + H", "ωB97M-V": 2.06, "PBE0-D3(BJ)": 2.01, "r²SCAN-D4": 2.04, "B2GP-PLYP-D3(BJ)": 2.1}, {"member": "e⁻ + InH2(NiPr2) → InH(NiPr2)⁻ + H", "ωB97M-V": 1.39, "PBE0-D3(BJ)": 1.29, "r²SCAN-D4": 1.28, "B2GP-PLYP-D3(BJ)": 1.29}, {"member": "e⁻ + SiH2(NiPr2) → SiH(NiPr2)⁻ + H", "ωB97M-V": 2.03, "PBE0-D3(BJ)": 2.01, "r²SCAN-D4": 2.05, "B2GP-PLYP-D3(BJ)": 2.1, "CCSD(T)": 2.02}, {"member": "e⁻ + PH2(NiPr2) → PH(NiPr2)⁻ + H", "ωB97M-V": 2.39, "PBE0-D3(BJ)": 2.35, "r²SCAN-D4": 2.33, "B2GP-PLYP-D3(BJ)": 2.39, "CCSD(T)": 2.34}, {"member": "e⁻ + AsH2(NiPr2) → AsH(NiPr2)⁻ + H", "ωB97M-V": 1.87, "PBE0-D3(BJ)": 1.85, "r²SCAN-D4": 1.85, "B2GP-PLYP-D3(BJ)": 1.88, "CCSD(T)": 1.85}, {"member": "e⁻ + SbH2(NiPr2) → SbH(NiPr2)⁻ + H", "ωB97M-V": 1.46, "PBE0-D3(BJ)": 1.44, "r²SCAN-D4": 1.46, "B2GP-PLYP-D3(BJ)": 1.47, "CCSD(T)": 1.43}], "agreement": {"margin": 0.05, "all methods": {"on_each_member's_sign": {"agree": 8, "disagree": 0}, "on_each_pair's_order": {"agree": 26, "disagree": 0, "too_close_to_tell": 2}}, "PBE0-D3(BJ) against ωB97M-V": {"on_each_member's_sign": {"agree": 8, "disagree": 0}, "on_each_pair's_order": {"agree": 26, "disagree": 0, "too_close_to_tell": 2}, "mean_difference": -0.0575, "mean_absolute_difference_as_percent_of_the_mean_size": 2.5, "mean_absolute_difference_in_changes_between_members_as_percent_of_their_mean_size": 4.9}, "r²SCAN-D4 against ωB97M-V": {"on_each_member's_sign": {"agree": 8, "disagree": 0}, "on_each_pair's_order": {"agree": 27, "disagree": 0, "too_close_to_tell": 1}, "mean_difference": -0.0437, "mean_absolute_difference_as_percent_of_the_mean_size": 2.1, "mean_absolute_difference_in_changes_between_members_as_percent_of_their_mean_size": 5.5}, "B2GP-PLYP-D3(BJ) against ωB97M-V": {"on_each_member's_sign": {"agree": 8, "disagree": 0}, "on_each_pair's_order": {"agree": 27, "disagree": 0, "too_close_to_tell": 1}, "mean_difference": 0.0125, "mean_absolute_difference_as_percent_of_the_mean_size": 1.6, "mean_absolute_difference_in_changes_between_members_as_percent_of_their_mean_size": 5.2}, "CCSD(T) against ωB97M-V": {"on_each_member's_sign": {"agree": 6, "disagree": 0}, "on_each_pair's_order": {"agree": 15, "disagree": 0}, "mean_difference": -0.04, "mean_absolute_difference_as_percent_of_the_mean_size": 1.6, "mean_absolute_difference_in_changes_between_members_as_percent_of_their_mean_size": 2.5}}}]}